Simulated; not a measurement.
{"material": "amorphous SiO₂/largely crystalline HfO₂ with an oxide layer of 50% Ba and 50% Yb", "family": "dipole layers between amorphous silica and largely crystalline hafnia", "design": {"dopant": "Ba", "codopant": "Yb", "share": 50}, "added_cations_1e14_per_cm2": {"Ba": 3.63, "Yb": 3.63}, "method": "Learned potentials made this structure. NEP89 quenched the two films, and PET-MAD relaxed them, and then, with every mass set to 25 u, melted the middle of the stack at 5000 K, held it at 3200 K for 4.5 ps, cooled it to 1400 K in 9 ps and then to 100 K, and relaxed it. r²SCAN in VASP at 420 eV (PAW, Γ point, dipole correction) then relaxed it for up to 12 steps, towards 0.12 eV/Å. Atoms tagged 0 stayed where the potentials put them, and those tagged 2 moved as one body. A threshold shift is the vacuum step of a blank, which is the same stack with a layer of HfO₂, less this stack's. The learned potential is poor for open 4f shells, so it melted Lu in place of Yb, and only the DFT relaxation tells the two apart. There Yb is trivalent, with its 4f electrons held in the core, so their levels are left out of the gap. Our DFT code has no PAW file of Eu, Gd or Yb with 4f in the core, so VASP calculated these cells. The undoped ones are our DFT code's.", "check_against_measurements": "This method missed its check: for six elements, differences between mean shifts were 0.32 V off, where 0.25 was allowed and predicting no change gives 0.44. That supports a large change's direction, and not its size. The other quantities are unchecked. No measured shift was compared for Ba. No measured shift was compared for Yb.", "limits": "There is no silicon channel, gate metal or fixed charge, and the layer was put at the interface by hand. The potentials have no explicit long-range electrostatics. PET-MAD's energies favour large dipoles more than r²SCAN's do, so it probably exaggerates differences between layers. The slab's free faces can set its gap. The melt's height is fixed by an assumed volume for each oxide, which the added thickness mostly repeats.", "note": "This is one small glass. Its step scatters from glass to glass by 0.6 to 1.2 V, depending on the layer, so only the mean of many is a prediction. A state's shares are of its weight inside VASP's PAW spheres, and another division would give other shares.", "zero_of_the_shifts": "The blank only adds HfO₂ to HfO₂, which should shift nothing, yet its vacuum step lies 0.26 ± 0.05 V from that of the stack with no layer, for an unknown cause. So the zero of these shifts is unsure by about that much, and those from the blank were mostly more negative than the measured ones.", "threshold_shift_of_all_cells_V": {"mean": -0.922, "standard_error": 0.08, "cells": 127, "mean_from_the_stack_with_no_layer": -0.654}, "r2SCAN": {"vacuum_step_hafnia_less_silica_eV": -1.051, "slab_gap_eV": 4.227, "highest_filled_state_shares": {"O": 0.93, "Si": 0.01, "Hf": 0.0, "Ba": 0.05, "Yb": 0.0}, "lowest_empty_state_shares": {"O": 0.17, "Si": 0.0, "Hf": 0.79, "Ba": 0.02, "Yb": 0.03}, "threshold_shift_V": 0.167, "largest_force_left_eV_per_angstrom": 0.317, "dopants": {"Ba": {"effective_coordination_number": 5.59, "oxygen_bond_angstrom": 2.713, "share_of_its_oxygens_on_Si": 0.33, "share_of_its_oxygens_on_Hf": 0.72}, "Yb": {"effective_coordination_number": 4.84, "oxygen_bond_angstrom": 2.18, "share_of_its_oxygens_on_Si": 0.44, "share_of_its_oxygens_on_Hf": 0.5}}, "Si_O_Si_bridges": 44, "oxygens_on_one_Si": 9, "O_O_bonds": 0}, "structure_from_the_learned_potentials": {"cell_angstrom": [10.5, 10.5, 29.0], "elements": "O Si O O O O Si O O O Si O O Si O O Si Si Si O O Si O O O Si Si O Si O O O Si O O Si Si O O Si O Si O Si O O O O Si Si O O Si O O Si O O Si O O O O O O O Si O O O Si O O O Hf O O O O O Hf O O Hf O O Hf O O O Hf O O O Hf O O O Hf O Hf O O O O O O O O O O O Hf O O Hf Hf Hf O O Hf O O Hf Hf Hf Hf Hf Hf Hf O O O Hf Hf Hf O O O O O O Hf O Ba Yb Ba O Yb Yb O Ba O O O O O Yb O O O Ba", "tags": "010010001011001101110100101100110100100110001000000100100001011101101111112212221112112212212112212111222112122222112122222121222111111121111212111111111111111111", "positions_angstrom": [[7.891, 5.193, 6.152], [9.359, 1.983, 10.592], [6.822, 0.282, 7.881], [1.609, 0.13, 7.832], [2.114, 0.721, 9.952], [0.536, 1.276, 5.71], [8.693, 3.921, 6.816], [8.406, 7.182, 7.853], [5.076, 10.198, 9.892], [0.491, 7.145, 7.745], [8.649, 4.953, 9.872], [7.921, 1.798, 9.656], [2.058, 3.404, 5.202], [9.74, 7.282, 8.792], [9.811, 6.096, 9.888], [9.006, 8.515, 11.993], [4.563, 2.6, 8.09], [2.339, 9.647, 10.452], [3.387, 4.234, 10.485], [7.316, 5.899, 10.325], [5.439, 8.671, 7.585], [9.895, 9.307, 10.948], [3.94, 5.146, 5.063], [1.858, 6.798, 5.472], [2.828, 5.561, 9.684], [4.308, 0.776, 5.762], [6.38, 7.269, 10.26], [0.982, 9.283, 11.254], [6.03, 9.64, 8.735], [7.02, 7.79, 5.679], [0.999, 3.8, 13.672], [2.547, 1.685, 13.056], [7.302, 1.797, 8.148], [9.794, 8.757, 9.423], [4.41, 7.724, 5.317], [0.564, 7.515, 6.149], [6.86, 8.687, 15.479], [9.622, 7.086, 5.521], [4.414, 2.258, 5.013], [1.552, 2.793, 12.466], [9.222, 0.337, 11.109], [1.221, 1.483, 8.634], [6.127, 2.892, 8.188], [3.434, 6.524, 5.799], [4.545, 4.561, 11.501], [3.928, 3.719, 7.136], [5.436, 10.142, 5.404], [4.317, 1.161, 7.353], [8.194, 6.815, 6.272], [3.628, 3.622, 5.547], [8.135, 2.38, 6.864], [3.456, 9.584, 11.713], [0.884, 2.815, 6.131], [3.536, 6.479, 7.409], [10.37, 1.926, 9.325], [1.424, 10.497, 6.21], [8.848, 4.271, 8.376], [2.868, 0.084, 5.474], [5.616, 8.594, 5.968], [8.819, 3.691, 10.909], [0.703, 9.109, 5.891], [3.24, 0.648, 16.11], [2.048, 3.668, 11.218], [7.028, 8.592, 9.525], [10.112, 3.799, 6.042], [3.872, 2.942, 9.514], [3.488, 6.874, 9.001], [1.507, 2.741, 7.647], [5.034, 6.865, 9.501], [7.271, 8.925, 17.068], [5.053, 9.579, 11.42], [2.804, 8.344, 9.466], [5.185, 1.092, 18.045], [9.824, 8.27, 19.168], [10.037, 0.562, 22.458], [8.29, 9.945, 22.171], [10.02, 0.879, 20.365], [6.538, 9.623, 23.982], [8.288, 7.222, 21.979], [8.285, 1.972, 21.971], [9.622, 2.932, 13.915], [2.378, 3.995, 16.701], [4.326, 3.515, 18.727], [4.786, 8.476, 23.56], [9.964, 6.013, 20.386], [8.295, 1.512, 13.453], [1.286, 8.478, 23.563], [1.286, 4.699, 22.173], [9.382, 3.063, 18.53], [4.786, 9.946, 22.168], [8.286, 3.223, 23.557], [5.841, 8.129, 11.616], [8.287, 4.697, 22.171], [4.557, 6.09, 18.322], [8.264, 7.053, 19.781], [3.038, 1.931, 23.927], [3.041, 7.182, 23.936], [10.04, 2.176, 15.772], [6.537, 5.811, 22.462], [3.176, 0.988, 20.297], [8.336, 1.906, 19.744], [1.394, 0.451, 18.196], [4.784, 4.698, 22.172], [6.533, 7.183, 23.93], [6.536, 1.931, 23.925], [4.668, 8.934, 18.196], [8.14, 4.152, 14.193], [4.783, 7.223, 21.976], [2.967, 5.992, 20.352], [4.784, 1.972, 21.971], [10.033, 1.93, 23.93], [1.286, 9.947, 22.17], [3.036, 0.562, 22.456], [1.283, 7.225, 21.981], [1.85, 8.558, 16.439], [0.222, 3.462, 17.139], [8.288, 8.475, 23.562], [2.786, 4.896, 18.634], [3.035, 9.624, 23.983], [1.283, 1.974, 21.973], [4.785, 3.223, 23.557], [10.038, 9.622, 23.986], [10.034, 7.18, 23.939], [0.998, 7.318, 19.769], [10.036, 5.813, 22.465], [1.318, 1.566, 19.814], [1.285, 3.225, 23.559], [6.538, 0.56, 22.455], [3.035, 5.813, 22.464], [6.426, 9.91, 18.553], [7.792, 5.976, 18.125], [1.475, 3.367, 19.049], [6.514, 0.669, 20.329], [6.187, 4.804, 18.617], [4.535, 7.538, 19.755], [4.972, 1.973, 19.863], [6.536, 4.371, 23.985], [6.466, 5.93, 20.356], [6.576, 8.389, 19.842], [9.997, 4.985, 16.209], [5.729, 0.141, 12.428], [10.036, 4.37, 23.987], [2.888, 9.733, 17.514], [3.034, 4.371, 23.987], [1.609, 6.106, 15.338], [7.812, 5.396, 15.897], [9.903, 9.684, 16.881], [2.665, 8.486, 19.54], [4.031, 0.485, 14.077], [4.102, 2.535, 16.563], [5.045, 2.19, 14.733], [6.244, 3.16, 12.34], [8.177, 9.439, 14.8], [10.492, 2.251, 12.005], [6.695, 3.182, 19.736], [1.38, 6.205, 18.148], [6.896, 7.105, 15.223], [7.845, 10.039, 12.826], [5.58, 9.589, 15.055], [6.342, 4.029, 16.77], [8.07, 0.644, 18.25], [7.262, 1.579, 15.884]]}, "structure_after_r2SCAN": {"cell_angstrom": [10.5, 10.5, 29.0], "elements": "O Si O O O O Si O O O Si O O Si O O Si Si Si O O Si O O O Si Si O Si O O O Si O O Si Si O O Si O Si O Si O O O O Si Si O O Si O O Si O O Si O O O O O O O Si O O O Si O O O Hf O O O O O Hf O O Hf O O Hf O O O Hf O O O Hf O O O Hf O Hf O O O O O O O O O O O Hf O O Hf Hf Hf O O Hf O O Hf Hf Hf Hf Hf Hf Hf O O O Hf Hf Hf O O O O O O Hf O Ba Yb Ba O Yb Yb O Ba O O O O O Yb O O O Ba", "tags": "010010001011001101110100101100110100100110001000000100100001011101101111112212221112112212212112212111222112122222112122222121222111111121111212111111111111111111", "positions_angstrom": [[7.891, 5.193, 6.152], [9.293, 1.916, 10.538], [6.822, 0.282, 7.881], [1.609, 0.13, 7.832], [2.111, 0.741, 9.942], [0.536, 1.276, 5.71], [8.693, 3.921, 6.816], [8.406, 7.182, 7.853], [5.021, 10.168, 9.861], [0.491, 7.145, 7.745], [8.618, 4.952, 9.87], [7.842, 1.81, 9.673], [2.058, 3.404, 5.202], [9.74, 7.282, 8.792], [9.776, 6.102, 9.899], [9.079, 8.504, 12.119], [4.563, 2.6, 8.09], [2.293, 9.66, 10.41], [3.162, 4.224, 10.44], [7.26, 5.897, 10.283], [5.439, 8.671, 7.585], [9.875, 9.278, 10.98], [3.94, 5.146, 5.063], [1.858, 6.798, 5.472], [2.707, 5.575, 9.623], [4.308, 0.776, 5.762], [6.33, 7.261, 10.253], [0.966, 9.308, 11.263], [6.03, 9.64, 8.735], [7.02, 7.79, 5.679], [0.626, 3.922, 13.375], [2.268, 1.777, 12.895], [7.302, 1.797, 8.148], [9.79, 8.728, 9.457], [4.41, 7.724, 5.317], [0.564, 7.515, 6.149], [6.159, 8.611, 15.228], [9.622, 7.086, 5.521], [4.414, 2.258, 5.013], [1.27, 2.849, 12.285], [9.126, 0.248, 10.988], [1.221, 1.483, 8.634], [6.127, 2.892, 8.188], [3.434, 6.524, 5.799], [4.116, 4.572, 11.649], [3.928, 3.719, 7.136], [5.436, 10.142, 5.404], [4.317, 1.161, 7.353], [8.194, 6.815, 6.272], [3.628, 3.622, 5.547], [8.135, 2.38, 6.864], [3.386, 9.571, 11.693], [0.884, 2.815, 6.131], [3.536, 6.479, 7.409], [10.297, 1.834, 9.247], [1.424, 10.497, 6.21], [8.848, 4.271, 8.376], [2.868, 0.084, 5.474], [5.616, 8.594, 5.968], [8.757, 3.695, 10.899], [0.703, 9.109, 5.891], [2.563, 0.613, 15.781], [1.742, 3.558, 10.904], [7.012, 8.584, 9.534], [10.112, 3.799, 6.042], [3.896, 2.982, 9.529], [3.424, 6.877, 8.988], [1.507, 2.741, 7.647], [4.955, 6.865, 9.54], [6.475, 8.73, 16.85], [4.984, 9.573, 11.401], [2.749, 8.354, 9.441], [4.344, 0.989, 17.756], [9.02, 8.151, 18.904], [9.181, 0.452, 22.129], [7.433, 9.836, 21.842], [9.189, 0.773, 20.046], [5.681, 9.514, 23.654], [7.432, 7.112, 21.65], [7.428, 1.863, 21.642], [9.242, 3.056, 13.663], [1.692, 3.984, 16.414], [3.579, 3.45, 18.428], [3.93, 8.367, 23.231], [9.116, 5.903, 20.08], [8.073, 1.526, 13.209], [0.429, 8.368, 23.235], [0.429, 4.59, 21.844], [8.699, 2.891, 18.214], [3.93, 9.837, 21.839], [7.43, 3.114, 23.228], [5.814, 8.152, 11.606], [7.431, 4.588, 21.842], [3.785, 6.036, 18.02], [7.439, 6.969, 19.483], [2.181, 1.821, 23.598], [2.185, 7.072, 23.607], [9.606, 2.331, 15.494], [5.68, 5.701, 22.133], [2.324, 0.938, 19.979], [7.54, 1.812, 19.412], [0.628, 0.409, 17.895], [3.928, 4.589, 21.843], [5.677, 7.073, 23.602], [5.679, 1.822, 23.596], [3.835, 8.871, 17.957], [7.591, 4.068, 13.96], [3.926, 7.114, 21.647], [2.15, 5.892, 20.047], [3.928, 1.863, 21.642], [9.176, 1.82, 23.601], [0.43, 9.838, 21.842], [2.18, 0.452, 22.127], [0.427, 7.116, 21.652], [1.102, 8.555, 16.197], [-0.425, 3.62, 16.915], [7.432, 8.366, 23.233], [2.07, 4.836, 18.313], [2.179, 9.514, 23.655], [0.426, 1.865, 21.645], [3.929, 3.114, 23.228], [9.182, 9.513, 23.658], [9.177, 7.071, 23.61], [0.189, 7.164, 19.469], [9.18, 5.704, 22.136], [0.472, 1.529, 19.495], [0.428, 3.116, 23.23], [5.682, 0.45, 22.127], [2.179, 5.704, 22.135], [5.601, 9.813, 18.247], [7.033, 5.863, 17.841], [0.765, 3.326, 18.781], [5.672, 0.57, 20.018], [5.406, 4.718, 18.312], [3.713, 7.458, 19.468], [4.155, 1.88, 19.549], [5.679, 4.262, 23.656], [5.641, 5.829, 20.043], [5.762, 8.302, 19.545], [9.322, 5.076, 15.884], [5.614, 0.18, 12.366], [9.179, 4.261, 23.658], [2.147, 9.766, 17.208], [2.178, 4.262, 23.658], [1.022, 6.229, 14.973], [7.151, 5.35, 15.629], [9.16, 9.567, 16.733], [1.833, 8.35, 19.269], [3.565, 0.379, 13.876], [3.467, 2.515, 16.242], [4.598, 2.042, 14.558], [5.897, 3.039, 12.114], [7.426, 9.551, 14.679], [10.295, 2.144, 11.897], [5.914, 3.071, 19.381], [0.534, 6.02, 17.862], [6.395, 7.072, 14.816], [7.699, 10.042, 12.668], [4.768, 9.316, 14.825], [5.578, 4.0, 16.451], [7.231, 0.555, 17.939], [6.827, 1.699, 15.61]]}, "run_times": ["melt and quench of 2 cells with the learned potential PET-MAD, 64 runs (162 atoms): 2,030 to 5,521 s each on 4 vCPUs (AMD EPYC, Intel Xeon).", "r²SCAN relaxation in VASP, 128 runs (162 atoms): 865 to 6,816 s each on 16 vCPUs (AMD EPYC, Intel Xeon).", "HSE06 single point in VASP, 4 runs (162 atoms): 1,138 to 2,024 s each on 16 vCPUs (AMD EPYC, Intel Xeon)."]}